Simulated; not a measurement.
{"formula": "Ba7MnFe6F34", "space_group": "C2/m", "property": "band gap", "method": {"name": "HSE06, without phonons or spin–orbit coupling", "program": "dft", "known_error": "In our tests on 44 magnetic insulators of 3d metals, HSE06 missed the measured gap, mostly an edge of absorption, by 0.7 eV on average, and was usually too wide."}, "notes": ["The least direct gap is taken within one spin.", "Excitations within a partly filled d shell can absorb light far below this gap.", "Coordinates of k are in the reciprocal axes of the conventional cell.", "The remaining notes are on the crystal's structure and ground state.", "r²SCAN+U can choose the wrong magnetic order, or give one to a crystal that really has none."], "caution": "The crystal's structure or ground state is in some doubt; see the notes after the results.", "values": {"band_gap_eV": 2.8, "gap_type": "between opposite spins", "valence_top_at": "zone-boundary point k = (0.5, 0.5, −0.5)", "conduction_bottom_at": "zone-boundary point k = (1, 0, −0.5)", "least_direct_gap_eV": 2.89, "least_direct_gap_at": "zone-boundary point k = (1, 0, 0)", "sizes_of_the_largest_moments_within_atomic_spheres_μB": {"Mn": 4.17, "Fe": 4.1, "F": 0.1}}, "structure": {"cell": {"a": 17.111, "b": 11.378, "c": 7.706, "beta": 102.04}, "sites": [["Ba", "2a", 0, 0, 0], ["Ba", "4i", 0.2636, 0, 0.131], ["Ba", "8j", 0.1415, 0.2991, 0.2956], ["Mn", "2d", 0, 0.5, 0.5], ["Fe", "4i", 0.1744, 0, 0.541], ["Fe", "8j", 0.1098, 0.2424, 0.7987], ["F", "4i", 0.1135, 0, 0.3019], ["F", "4i", 0.2521, 0, 0.7634], ["F", "4i", 0.4317, 0, 0.6865], ["F", "8j", 0.0005, 0.2056, 0.7969], ["F", "8j", 0.0846, 0.362, 0.611], ["F", "8j", 0.1086, 0.1233, 0.6105], ["F", "8j", 0.1201, 0.3689, 0.9659], ["F", "8j", 0.1338, 0.1303, 0.9956], ["F", "8j", 0.2215, 0.2603, 0.8042], ["F", "8j", 0.2392, 0.1181, 0.4558]], "relaxed_in": "r²SCAN+U (U = 1.7 eV on Mn and 2.5 eV on Fe)", "starting_structure": "a calculated one from the Materials Project"}, "ground_state": {"method": "r²SCAN+U", "program": "dft", "energy_above_hull_meV_per_atom": 0, "band_gap_eV": 1.71, "magnetic_order": "ferrimagnetic", "kind_of_order_is_decided_in_this_method": false}, "notes_on_the_results": {"notes": ["The valence top is in the minority spin, and the conduction bottom in the other.", "The remaining notes are on the crystal's structure and ground state.", "The magnetic order is undecided, since the lowest states are too close to rank with confidence."]}, "run_times": {"this_property": ["HSE06 single point with band energies (48 atoms, 12 k-points, bands at 5 k-points, spin-polarised): 2.7 min on 32 vCPUs (AMD EPYC)."]}}